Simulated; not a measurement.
{"formula": "Si2CN4", "space_group": "Aea2", "property": "a dopant's or impurity's charge states, levels and formation energy", "of": {"defect": "Ca on C's site"}, "series": ["Guests on C's site in Si2CN4 (Aea2)", "Ca on C's site in different crystals"], "results": {"r²SCAN": {"method": {"name": "r²SCAN supercell at one k-point, searched from several starting structures in PBEsol, corrected for its size, and set against HSE06's band edges", "program": "VASP 6.6.1 for the supercells and the alignment of the band edges, and our DFT code for the host's permittivities, gap in HSE06 and competing phases, with our own scripts for the search, the relaxations and the size correction", "known_error": "As it's run here, against 16 measured levels of s and p elements on a site (12 in Si or Ge), this method was 0.09 eV off on average, or 7% of the gap (34% at worst), where guessing mid-gap is 31% off. That passed our mark. It gave no value for 2 more. The tests of the method as it's run here weren't blind: the calculation, and our rules for which values count, were refined after results on those cases had been seen, though nothing was fitted to them. Formation energies were checked only for 8 interstitial 3d metals in Si, and were 0.43 eV (16%) from measured ones on average, and mostly too low.", "formation_energies": "They are VASP's, and aren't shifted to our DFT code's, since no repeat in that code gave one. Only one of the host's elements is set by our DFT code's formation energy of the host. VASP's PAW files here are lighter, and on 247 binary compounds such files' formation energies differed from our DFT code's by 2% on average, but by up to 0.6 eV an ion in oxides."}, "values": {"stable_charges": null, "transition_levels": null, "formation_energy_with_fermi_level_at_valence_band_top_eV": null, "formation_energy_with_fermi_level_in_mid_gap_eV": null}}, "HSE06": {"method": {"name": "HSE06 supercell at one k-point, with the atoms relaxed from where r²SCAN left them after a search in PBEsol, and also from where the other hybrid did, and corrected for its size", "program": "Our DFT code, after the semilocal runs in VASP 6.6.1, with our own scripts for the search, the relaxations and the size correction", "known_error": "As it's run here, against 18 measured levels of s and p elements on a site (13 in Si or Ge), this method was 0.08 eV off on average, or 9% of the gap (36% at worst), and mostly too high, where guessing mid-gap is 32% off. That passed our mark. The tests of the method as it's run here weren't blind: the calculation, and our rules for which values count, were refined after results on those cases had been seen, though nothing was fitted to them."}, "values": {"stable_charges": null, "transition_levels": null}}, "DD-RSH-CAM": {"method": {"name": "DD-RSH-CAM supercell at one k-point, with the atoms relaxed from where r²SCAN left them after a search in PBEsol, and also from where the other hybrid did, and corrected for its size", "program": "Our DFT code, after the semilocal runs in VASP 6.6.1, with our own scripts for the search, the relaxations and the size correction", "known_error": "As it's run here, against 16 measured levels of s and p elements on a site (13 in Si or Ge), this method was 0.10 eV off on average, or 10% of the gap (42% at worst), and mostly too high, where guessing mid-gap is 31% off. That passed our mark. It gave no value for 2 more. The tests of the method as it's run here weren't blind: the calculation, and our rules for which values count, were refined after results on those cases had been seen, though nothing was fitted to them."}, "values": {"stable_charges": null, "transition_levels": null}}}, "explaining_quantities": {"about": "These are for the first supercell, and the charges that came out stable, except those whose energy is only an estimate. Each functional relaxes from the last one's structure, and stops once it's predicted to gain under 8 meV more (16 in r²SCAN, after its first step), so distances may be a few hundredths of an Å off its own minimum, or still the last one's. One k-point can split bonds that should be equal, by as much as 6% for a soft centre in a narrow gap, and so a splitting of that size doesn't show a real distortion. A guest's move off its site may be false too. Orbitals are Kohn–Sham ones at the supercell's one k-point, which misses the band edges, and count from that functional's own valence-band top with no correction for the cell's charge, so they aren't transition levels. The nearest atoms needn't all be bonded.", "host_band_edges_on_r²SCAN's_structure_with_the_mean_potentials_aligned": {"r²SCAN": {"valence_band_top_eV": 0.0, "conduction_band_bottom_eV": 4.94}, "HSE06": {"valence_band_top_eV": -0.61, "conduction_band_bottom_eV": 5.17}}, "r²SCAN": {"moments_and_shares": "within VASP's atomic spheres", "nearest_atoms_of_the_replaced_atom_Å": {"N": [1.21, 1.21]}, "by_charge": {"+2": {"is_settled": false, "nearest_atoms_Å": {"N": [2.39, 2.5, 2.58, 2.6, 2.61, 2.71], "C": [2.68, 2.83], "Si": [2.97]}, "guest_off_its_site_Å": 2.28, "largest_move_of_a_host_atom_Å": 1.25, "the_cell's_moment_μB": 0, "highest_filled_orbital": {"eV": 1.06, "percent_on_the_guest": 10}, "lowest_empty_orbital": {"eV": 2.78, "percent_on_the_guest": 2}}, "+1": {"is_settled": false, "nearest_atoms_Å": {"N": [2.24, 2.47, 2.56, 2.57, 2.63, 2.64], "C": [2.66, 2.71]}, "guest_off_its_site_Å": 2.46, "largest_move_of_a_host_atom_Å": 0.78, "the_cell's_moment_μB": 1, "moment_on_the_guest_μB": -0.01, "highest_filled_orbital": {"eV": 1.28, "percent_on_the_guest": 1}, "lowest_empty_orbital": {"eV": 2.98, "percent_on_the_guest": 3}}, "0": {"is_settled": false, "nearest_atoms_Å": {"N": [2.26, 2.26, 2.59, 2.6], "C": [2.76, 2.78, 2.8]}, "guest_off_its_site_Å": 2.18, "largest_move_of_a_host_atom_Å": 0.56, "the_cell's_moment_μB": 0, "highest_filled_orbital": {"eV": 2.0, "percent_on_the_guest": 2}, "lowest_empty_orbital": {"eV": 4.78, "percent_on_the_guest": 19}}, "-1": {"is_settled": false, "nearest_atoms_Å": {"N": [2.24, 2.25, 2.66, 2.76], "C": [2.79]}, "guest_off_its_site_Å": 1.91, "largest_move_of_a_host_atom_Å": 1.65, "the_cell's_moment_μB": 1, "moment_on_the_guest_μB": 0.0, "highest_filled_orbital": {"eV": 0.83, "percent_on_the_guest": 4}, "lowest_empty_orbital": {"eV": 2.52, "percent_on_the_guest": 7}}, "-2": {"is_settled": false, "nearest_atoms_Å": {"N": [2.09, 2.3]}, "guest_off_its_site_Å": 1.79, "largest_move_of_a_host_atom_Å": 1.68, "the_cell's_moment_μB": 0, "highest_filled_orbital": {"eV": 2.11, "percent_on_the_guest": 6}, "lowest_empty_orbital": {"eV": 4.91, "percent_on_the_guest": 0}}}}, "HSE06": {"moments_and_shares": "Hirshfeld's and Voronoi's, in our DFT code", "nearest_atoms_of_the_replaced_atom_Å": {"N": [1.2, 1.2]}, "by_charge": {"+2": {"is_settled": false, "nearest_atoms_Å": {"N": [2.46, 2.49, 2.58, 2.61, 2.61, 2.76, 3.04], "C": [2.68, 2.85, 3.01], "Si": [2.98]}, "guest_off_its_site_Å": 2.21, "largest_move_of_a_host_atom_Å": 1.44, "the_cell's_moment_μB": 0, "moment_on_the_guest_μB": -0.05, "highest_filled_orbital": {"eV": 1.27, "percent_on_the_guest": 9}, "lowest_empty_orbital": {"percent_on_the_guest": 10}}, "+1": {"is_settled": false, "nearest_atoms_Å": {"N": [2.22, 2.44, 2.56, 2.57, 2.6, 2.64], "C": [2.66, 2.71]}, "guest_off_its_site_Å": 2.45, "largest_move_of_a_host_atom_Å": 0.79, "the_cell's_moment_μB": 1, "moment_on_the_guest_μB": 0.02, "highest_filled_orbital": {"eV": 1.31, "percent_on_the_guest": 1}, "lowest_empty_orbital": {"eV": 4.04, "percent_on_the_guest": 3}}, "0": {"is_settled": false, "nearest_atoms_Å": {"N": [2.21, 2.22, 2.6, 2.6]}, "guest_off_its_site_Å": 2.15, "largest_move_of_a_host_atom_Å": 0.55, "the_cell's_moment_μB": 0, "highest_filled_orbital": {"eV": 2.06, "percent_on_the_guest": 2}, "lowest_empty_orbital": {"eV": 5.71, "percent_on_the_guest": 9}}, "-1": {"is_settled": false, "nearest_atoms_Å": {"N": [2.22, 2.24, 2.66]}, "guest_off_its_site_Å": 1.89, "largest_move_of_a_host_atom_Å": 1.67, "the_cell's_moment_μB": 1, "moment_on_the_guest_μB": 0.04, "highest_filled_orbital": {"eV": 0.75, "percent_on_the_guest": 3}, "lowest_empty_orbital": {"eV": 3.53, "percent_on_the_guest": 6}}, "-2": {"is_settled": false, "nearest_atoms_Å": {"N": [2.06, 2.3]}, "guest_off_its_site_Å": 1.76, "largest_move_of_a_host_atom_Å": 1.71, "the_cell's_moment_μB": 0, "highest_filled_orbital": {"eV": 2.14, "percent_on_the_guest": 5}, "lowest_empty_orbital": {"eV": 5.81, "percent_on_the_guest": 0}}}}, "DD-RSH-CAM": {"moments_and_shares": "Hirshfeld's and Voronoi's, in our DFT code", "nearest_atoms_of_the_replaced_atom_Å": {"N": [1.19, 1.19]}, "by_charge": {"+2": {"is_settled": false, "nearest_atoms_Å": {"N": [2.49, 2.52, 2.61, 2.62, 2.65, 2.78, 3.02], "C": [2.68, 3.0], "Si": [3.0]}, "guest_off_its_site_Å": 2.14, "largest_move_of_a_host_atom_Å": 1.62, "the_cell's_moment_μB": 0, "moment_on_the_guest_μB": -0.08, "highest_filled_orbital": {"eV": 1.38, "percent_on_the_guest": 9}, "lowest_empty_orbital": {"eV": 5.61, "percent_on_the_guest": 13}}, "-1": {"is_settled": false, "nearest_atoms_Å": {"N": [2.22, 2.24, 2.68]}, "guest_off_its_site_Å": 1.89, "largest_move_of_a_host_atom_Å": 1.71, "the_cell's_moment_μB": 1, "moment_on_the_guest_μB": 0.04, "highest_filled_orbital": {"eV": 0.79, "percent_on_the_guest": 3}, "lowest_empty_orbital": {"eV": 5.62, "percent_on_the_guest": 7}}, "-2": {"is_settled": false, "nearest_atoms_Å": {"N": [2.06, 2.29]}, "guest_off_its_site_Å": 1.76, "largest_move_of_a_host_atom_Å": 1.75, "the_cell's_moment_μB": 0, "highest_filled_orbital": {"eV": 2.29, "percent_on_the_guest": 4}, "lowest_empty_orbital": {"eV": 7.47, "percent_on_the_guest": 0}}}}}, "structure": {"host": {"relaxed_in": "r²SCAN", "relaxed_by": "our DFT code", "cell": {"a": 5.467, "b": 13.926, "c": 4.85}, "sites": [["Si", "8b", 0.097, 0.2023, 0], ["C", "4a", 0, 0, 0.0491], ["N", "8b", 0.0282, 0.0856, 0.0553], ["N", "8b", 0.1257, 0.228, 0.6543]], "starting_structure": "a calculated one from the Materials Project"}, "defect_in_r²SCAN": {"supercell_vectors_Å": [[10.935, 0.0, 0.0], [5.467, -6.963, -7.274], [5.467, 6.963, -7.274]], "the_16_nearest_atoms_from_the_guest_by_charge_Å": {"+2, not settled": [["N", 0.0, -1.51, 1.85], ["N", 2.45, 0.43, -0.22], ["N", -2.5, 0.59, -0.2], ["N", 0.28, 0.57, -2.52], ["N", 0.83, 2.46, 0.23], ["C", -2.59, -0.63, -0.28], ["N", 0.28, -0.64, 2.62], ["C", 0.16, -0.63, -2.75], ["Si", 0.72, 2.12, 1.95], ["C", 2.93, -0.7, -0.25], ["N", -2.43, -1.82, -0.27], ["Si", 2.39, 2.13, -0.51], ["N", 0.02, -1.82, -2.76], ["Si", -0.34, 3.57, -0.5], ["N", -1.85, 3.2, 0.25], ["Si", 0.73, 2.2, -2.92]], "+1, not settled": [["N", 0.09, -1.11, 1.95], ["N", 0.35, 0.13, 2.45], ["N", 2.51, 0.51, -0.13], ["N", 0.34, 0.67, -2.46], ["N", 0.83, 2.46, 0.46], ["N", -2.54, 0.72, 0.04], ["C", -2.61, -0.49, -0.1], ["C", 0.21, -0.53, -2.65], ["Si", 0.69, 1.87, 2.19], ["N", -2.43, -1.68, -0.19], ["C", 2.99, -0.62, -0.07], ["N", 0.04, -1.71, -2.59], ["Si", 2.39, 2.22, -0.3], ["N", -0.4, -3.47, 0.47], ["Si", -0.21, -2.92, 2.16], ["Si", -0.28, 3.64, -0.25]], "0, not settled": [["N", -0.15, 0.7, -2.14], ["N", 0.18, -0.77, -2.11], ["N", -2.32, -1.11, 0.35], ["N", 2.35, 1.04, 0.35], ["C", 0.02, -0.04, 2.76], ["C", -2.77, 0.03, 0.28], ["C", 2.79, -0.1, 0.27], ["N", -0.12, -1.23, 2.69], ["N", 0.15, 1.16, 2.72], ["N", 0.67, 3.08, 0.76], ["N", -3.05, 1.19, 0.28], ["N", -0.66, -3.17, 0.77], ["N", 3.07, -1.26, 0.28], ["Si", 0.44, 2.28, -2.44], ["Si", -0.41, -2.35, -2.44], ["Si", 2.19, 2.72, -0.01]], "-1, not settled": [["N", -0.04, 1.36, -1.78], ["N", -0.19, -2.15, -0.65], ["N", -2.43, -1.02, 0.34], ["N", 2.33, 1.34, 0.62], ["C", -0.05, 0.11, 2.79], ["C", -2.76, 0.13, 0.5], ["C", 2.78, 0.21, 0.51], ["N", -0.09, -1.1, 2.71], ["N", 0.0, 1.32, 2.7], ["N", 3.07, -0.95, 0.42], ["N", -2.98, 1.31, 0.7], ["Si", -1.96, -2.72, 0.14], ["N", 0.65, 3.42, 1.01], ["Si", 0.52, 2.9, -2.14], ["Si", 2.16, 3.02, 0.29], ["Si", -0.52, -3.09, -2.02]], "-2, not settled": [["N", 0.04, 1.2, -1.71], ["N", -0.25, -2.23, -0.52], ["N", -2.5, -1.07, 0.45], ["N", 2.33, 1.32, 0.78], ["C", 2.74, 0.18, 0.64], ["C", -2.81, 0.08, 0.61], ["C", -0.1, 0.07, 2.9], ["N", -0.15, -1.14, 2.86], ["N", -0.05, 1.28, 2.81], ["N", 3.03, -0.98, 0.54], ["N", -3.05, 1.26, 0.83], ["Si", 0.44, 2.72, -2.01], ["Si", -1.99, -2.76, 0.26], ["N", 0.61, 3.4, 1.13], ["Si", 2.11, 2.99, 0.4], ["Si", -0.57, -3.15, -1.91]]}}}, "notes": {"on all the methods": ["Charges from +4 to −2 were calculated, in a supercell of 84 atoms whose images lie 10.9 Å apart. There, at one mean-value k-point, away from Γ, VASP relaxed 32 defect structures with PBEsol, and then, with r²SCAN, the best at each charge that the defect held. A relaxation stops, often at its first step in the second functional, once it is predicted to gain under 4 meV more in the first or 8 meV in the second (16 after its first step), and that gain is counted. One that runs out of steps may have up to 50 meV left. The size correction (after Kumagai and Oba) uses a static permittivity of 5.0 to 8.9 by axis.", "At a charge of −2 at least one starting structure didn't settle, or moved atoms too far out for this cell, and is left out.", "Only the nearest neighbours are listed, so longer bonds may be left out.", "Every value leaves out spin–orbit coupling, which in r²SCAN hardly changes the host's gap.", "The host was relaxed with its symmetry kept. On a coarser k-mesh that both codes took, VASP's gap with the supercell's PAW files differs from our DFT code's in HSE06 by +0.001 eV (+0.0%), and in DD-RSH-CAM by +0.026 eV (+0.4%).", "DD-RSH-CAM's share of exact exchange comes from the electronic permittivity in r²SCAN, and wasn't made self-consistent. Fitted to the screening in the random-phase approximation on r²SCAN's bands, its inverse range is 1.31 Å⁻¹.", "The search can miss a lower structure. In the quickest 59 settled defects of a random sample, twelve further random starting structures at each charge that they held lowered the least energy at some Fermi level by over 0.1 eV in 8, in r²SCAN's first supercell, and by up to 1.3 eV (26% of that gap). This record's search had no such random structures.", "To scale any error here, 0.1 eV is 1.7% of this crystal's gap in HSE06. The tests and other runs of ours that the methods' notes cite mostly used earlier builds of the programs."], "on r²SCAN": ["The band edges are HSE06's, by our DFT code, 5.8 eV apart, with the top placed by VASP. Aligned by the mean electrostatic potential, HSE06's valence-band top lies 0.61 eV below r²SCAN's, and its conduction-band bottom 0.23 eV above r²SCAN's, whose gap is 4.94 eV with the supercell's settings. Unless it is said below, a deep level stays put while those edges move, so its depth changes by that edge's shift.", "The defect's levels aren't settled, since at a charge of −2 a rearrangement reached the far half of the cell. Started from the same rearrangement, the perfect supercell gains nothing that matters in PBEsol, so the rearrangement is the defect's own, and reaches too far for this cell.", "The study goes on without counting those runs of the defect, so none of the numbers below is settled.", "At a charge of −2, it has 2 N at 2.09 to 2.30 Å, where C had 2 N at 1.20 Å, and lies 1.8 Å off the site, and one N atom has moved 1.7 Å away from the defect's site. At a charge of −1, with one unpaired electron and 86% of the atoms' spin on one N, it has 3 N at 2.24 to 2.66 Å, where C had 2 N at 1.20 Å, and lies 1.9 Å off the site, and one N atom has moved 1.6 Å away from the defect's site. At a charge of 0, it has 4 N at 2.26 to 2.60 Å, where C had 2 N at 1.20 Å, and lies 2.2 Å off the site, and two N have formed a bond of 1.51 Å. At a charge of +1, with one unpaired electron and 91% of the atoms' spin on two N, it has 6 N at 2.24 to 2.64 Å and 2 C at 2.66 to 2.71 Å, where C had 2 N at 1.20 Å, and lies 2.5 Å off the site, and one N atom has moved 0.8 Å towards the defect's site, and two N have formed a bond of 1.36 Å. At a charge of +2, it has 6 N at 2.39 to 2.71 Å and 2 C at 2.68 to 2.83 Å, where C had 2 N at 1.20 Å, and lies 2.3 Å off the site, and one N atom has moved 1.2 Å off its site, and two N have formed a bond of 1.20 Å.", "Formation energy, not settled: 6.16 eV with the Fermi level in mid-gap (1.16 eV at the valence-band top and 1.82 eV at the conduction-band bottom), with chemical potentials, counted from the elements at 0 K, of −4.06 eV for Ca and 0.00 eV for C, in equilibrium with elemental C and solid CaCN₂ from the Materials Project. By these energies the crystal can't form from N₂ at 1000 K and 1 bar (−1.03 eV for N), so, of the growths that its competing phases allow, the one that needs the least of that gas is taken, whether or not it is the best. These energies put the crystal 82 meV per atom above its competing phases of other formulas, so it is taken as level with them, which narrows the chemical potentials' range or fixes them.", "Its luminescence isn't settled, since its levels aren't, so these numbers are only for information. Of that relaxation, 0.26 eV is the correction for the cell's size, mostly for the ions' polarisation beyond it. The motion and its forces are only those within the cell. An atom moves by 1.5 Å or more, even to the nearest copy of the final structure. By the forces that set off that motion, the phonons' mean energy is 101 meV, and so the Huang–Rhys factor is 11. That makes the band 0.78 eV wide at half its height in the cold, and 0.79 eV at 300 K. The two states' parabolas cross 0.79 eV up, which is the classical barrier to capture without light. Any error in HSE06's gap passes into these energies.", "These further numbers aren't settled. Another state at a charge of −2 isn't counted, since a rearrangement reached the far half of the cell. If it is counted, then by r²SCAN's own states, at +4, +3, +2, +1, 0, −1 and −2, (0/−2) lies 2.67 eV below the conduction-band bottom.", "The chemical potentials rest on energies at 0 K in r²SCAN, by our DFT code, of the elements, the host and any competing phases, each relaxed within its symmetry and searched for lower magnetic states in small cells. Those phases were picked from lists of known and predicted crystals by earlier calculations and learned potentials' estimates, so one may have been missed. Unmeasured cells that seem to be only the host with a little of the guest weren't counted.", "The formation energy depends only on the difference between the two chemical potentials, and other pairs may give the same.", "At a charge of 0, +1 and +2 it has moved so far that it is really an interstitial beside a vacancy.", "This Ca has no valence electron left to give once the defect's charge is −2, so at 0 and +2 the further holes are on the host's atoms."], "on HSE06": ["The defect's levels aren't settled, since at a charge of −2 a rearrangement reached the far half of the cell. Started from the same rearrangement, the perfect supercell gains nothing that matters in PBEsol, so the rearrangement is the defect's own, and reaches too far for this cell. The study goes on without counting those runs of the defect, so none of the numbers below is settled.", "Our DFT code then relaxed the perfect cell and nine of the defect's structures in HSE06, on the same lattice. The perfect cell's atoms moved by up to 0.01 Å, which gained 0.07 eV, and the defect's structures were given the same moves beforehand. The valence-band top and the gap of 5.78 eV are HSE06's by our DFT code for the crystal's own cell, whose atoms were relaxed likewise, but on a k-mesh and with its symmetry kept. That widened the gap by 0.01 eV.", "At each structure's end our DFT code searched for a lower electronic state, with the net spin free. The atoms were held in that search, so it can miss a state that is lower only once they have moved. At a charge of +2 the state that counts is that search's, with opposed moments and no net spin, and lies 0.11 eV below the state with no net spin from which the search began, which is part of its gain on relaxing.", "At a charge of +2 the defect was also relaxed from the structure and spin that it has in DD-RSH-CAM, which gave no clearly lower state that it holds tightly.", "Counting from the valence-band top, the study from r²SCAN's energies, in HSE06's gap of 5.77 eV on r²SCAN's structure, has (+2/+1) at 2.16 eV; (+1/0) at 2.85 eV; (0/−1) at 3.57 eV; (−1/−2) at 3.62 eV.", "At a charge of −2, it has 2 N at 2.06 to 2.30 Å, where C had 2 N at 1.20 Å, and lies 1.8 Å off the site, and one N atom has moved 1.7 Å away from the defect's site. At a charge of −1, with one unpaired electron and 79% of the atoms' spin on one N, it has 3 N at 2.22 to 2.66 Å, where C had 2 N at 1.20 Å, and lies 1.9 Å off the site, and one N atom has moved 1.7 Å away from the defect's site. At a charge of 0, it has 4 N at 2.21 to 2.60 Å, where C had 2 N at 1.20 Å, and lies 2.1 Å off the site, and two N have formed a bond of 1.50 Å. At a charge of +1, with one unpaired electron and 80% of the atoms' spin on two N, it has 6 N at 2.22 to 2.64 Å and 2 C at 2.66 to 2.71 Å, where C had 2 N at 1.20 Å, and lies 2.4 Å off the site, and one N atom has moved 0.8 Å off its site, and two N have formed a bond of 1.36 Å. At a charge of +2, it has 6 N at 2.46 to 2.76 Å, 2 C at 2.68 to 2.85 Å and 1 Si at 2.98 Å, where C had 2 N at 1.20 Å and 1 Si at 2.87 Å, and lies 2.2 Å off the site, and one N atom has moved 1.4 Å off its site, and two N have formed a bond of 1.17 Å.", "The defect's own relaxation in HSE06 gained 0.06 eV at +4, 0.32 eV at +3, 0.14 eV at +2, 0.03 eV at +1, 0.02 eV at 0, 0.04 eV at −1 and 0.04 eV at −2.", "Its luminescence isn't settled, since its levels aren't, so these numbers are only for information. Of that relaxation, 0.26 eV is the correction for the cell's size, mostly for the ions' polarisation beyond it. The motion and its forces are only those within the cell. An atom moves by 1.5 Å or more, even to the nearest copy of the final structure. By the forces that set off that motion, the phonons' mean energy is 107 meV, and so the Huang–Rhys factor is 10. That makes the band 0.81 eV wide at half its height in the cold, and 0.82 eV at 300 K. The two states' parabolas cross 0.73 eV up, which is the classical barrier to capture without light. Any error in HSE06's gap passes into these energies.", "These further numbers aren't settled. Another state at a charge of −2 isn't counted, since a rearrangement reached the far half of the cell before the hybrid's own relaxation. If it is counted, then by HSE06's own states, at +4, +3, +2, +1, 0, −1 and −2, (0/−2) lies 2.71 eV below the conduction-band bottom.", "At a charge of 0, +1 and +2 it has moved so far that it is really an interstitial beside a vacancy.", "This Ca has no valence electron left to give once the defect's charge is −2, so at 0 and +2 the further holes are on the host's atoms."], "on DD-RSH-CAM": ["The defect's levels aren't settled, since at a charge of −2 a rearrangement reached the far half of the cell. Started from the same rearrangement, the perfect supercell gains nothing that matters in PBEsol, so the rearrangement is the defect's own, and reaches too far for this cell. The study goes on without counting those runs of the defect, so none of the numbers below is settled.", "Our DFT code then relaxed the perfect cell and nine of the defect's structures in DD-RSH-CAM, on the same lattice. The perfect cell's atoms moved by up to 0.05 Å, which gained 0.36 eV, and the defect's structures were given the same moves beforehand. The valence-band top and the gap of 7.46 eV are DD-RSH-CAM's by our DFT code for the crystal's own cell, whose atoms were relaxed likewise, but on a k-mesh and with its symmetry kept. That widened the gap by 0.04 eV. DD-RSH-CAM's share of exact exchange falls from 100% at short range to 30% at long range, which is the inverse of the crystal's electronic permittivity, and is half way between at 0.4 Å.", "At each structure's end our DFT code searched for a lower electronic state, with the net spin free. The atoms were held in that search, so it can miss a state that is lower only once they have moved. At a charge of +2 the state that counts is that search's, with opposed moments and no net spin, and lies 0.49 eV below the state with no net spin from which the search began, which is part of its gain on relaxing.", "At a charge of +2 the defect was also relaxed from the structure and spin that it has in HSE06, which gave no clearly lower state that it holds tightly.", "As the Fermi level rises through the gap, the defect's charge goes from +2 to −1, then −2. (+2/−1) lies 3.81 eV above the valence-band top and 3.65 eV below the conduction-band bottom. It takes more than one electron at once (negative U), and there the charge +1 lies 0.21 eV higher and 0 lies 0.37 eV higher. (−1/−2) lies 4.83 eV above the valence-band top and 2.63 eV below the conduction-band bottom.", "Counting from the valence-band top, the study from r²SCAN's energies, in HSE06's gap of 5.8 eV, has (+2/+1) at 2.16 eV; (+1/0) at 2.85 eV; (0/−1) at 3.57 eV; (−1/−2) at 3.62 eV.", "At a charge of −2, it has 2 N at 2.06 to 2.29 Å, where C had 2 N at 1.19 Å, and lies 1.8 Å off the site, and one N atom has moved 1.7 Å away from the defect's site. At a charge of −1, with one unpaired electron and 81% of the atoms' spin on one N, it has 3 N at 2.22 to 2.68 Å, where C had 2 N at 1.19 Å, and lies 1.9 Å off the site, and one N atom has moved 1.7 Å away from the defect's site. At a charge of +2, it has 7 N at 2.49 to 3.02 Å, 3 C at 2.68 to 3.00 Å and 1 Si at 3.00 Å, where C had 2 N at 1.19 Å and 1 Si at 2.87 Å, and lies 2.1 Å off the site, and one N atom has moved 1.6 Å off its site, and two N have formed a bond of 1.16 Å.", "The defect's own relaxation in DD-RSH-CAM gained 0.30 eV at +4, 0.72 eV at +3, 0.67 eV at +2, 0.14 eV at +1, 0.11 eV at 0, 0.26 eV at −1 and 0.27 eV at −2.", "Its luminescence isn't settled, since a carrier has a wide orbital, which in so small a cell gains too much by exchange with itself, so these numbers are only for information. Of that relaxation, 0.37 eV is the correction for the cell's size, mostly for the ions' polarisation beyond it. The motion and its forces are only those within the cell. An atom moves by 1.5 Å or more, even to the nearest copy of the final structure. By the forces that set off that motion, the phonons' mean energy is 23 meV, and so the Huang–Rhys factor is 172. That makes the band 0.70 eV wide at half its height in the cold, and 1.09 eV at 300 K. The two states' parabolas cross 0.00 eV up, which is the classical barrier to capture without light. Any error in DD-RSH-CAM's gap passes into these energies. That isn't among the levels above, since the state at a charge of 0 misses being stable by 0.37 eV where it comes nearest. In that state, it has 4 N at 2.21 to 2.62 Å, where C had 2 N at 1.19 Å, and lies 2.2 Å off the site, and two N have formed a bond of 1.53 Å.", "These further numbers aren't settled. Another state at a charge of −2 isn't counted, since a rearrangement reached the far half of the cell before the hybrid's own relaxation. If it is counted, then by DD-RSH-CAM's own states, at +4, +3, +2, +1, 0, −1 and −2, (−1/−2) lies 3.44 eV below the conduction-band bottom.", "At a charge of +2 it has moved so far that it is really an interstitial beside a vacancy.", "This Ca has no valence electron left to give once the defect's charge is −2, so at +2 the further holes are on the host's atoms."]}, "run_times": ["HSE06 single point, with a search for lower states, in our DFT code, 2 runs (84 atoms): 102 to 262 s each on 8 vCPUs (AMD EPYC).", "HSE06 relaxation, with a search for lower states, in our DFT code, 11 runs (84 atoms): 236 to 1,626 s each on 8 vCPUs (AMD EPYC, Intel Xeon).", "HSE06 band edges of the host in our DFT code (14 atoms): 15 s on 16 vCPUs (AMD EPYC).", "HSE06 relaxation of the host's own cell in our DFT code (14 atoms): 46 s on 8 vCPUs (Intel Xeon).", "HSE06 band edges of the host in our DFT code (14 atoms): 40 s on 8 vCPUs (AMD EPYC).", "DD-RSH-CAM single point, with a search for lower states, in our DFT code, 2 runs (84 atoms): 283 to 624 s each on 8 vCPUs (AMD EPYC).", "DD-RSH-CAM relaxation, with a search for lower states, in our DFT code, 11 runs (84 atoms): 471 to 4,693 s each on 8 vCPUs (AMD EPYC, Intel Xeon).", "DD-RSH-CAM band edges of the host in our DFT code (14 atoms): 22 s on 16 vCPUs (AMD EPYC).", "DD-RSH-CAM relaxation of the host's own cell in our DFT code (14 atoms): 86 s on 8 vCPUs (AMD EPYC).", "DD-RSH-CAM band edges of the host in our DFT code (14 atoms): 120 s on 8 vCPUs (Intel Xeon)."]}